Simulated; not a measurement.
{"material": "amorphous Fe₇₈B₁₂Nb₁₀", "nominal_atomic_percent": {"B": 12.0, "Fe": 78.0, "Nb": 10.0}, "how_its_cells_were_made": "The learned potential PET-OMat-S 1.0 cooled 4 melts of about 100 atoms (starting temperature 3000 to 3500 K) at 81 to 95 K/ps, with its pressure corrected to DFT's, to 45% of their starting temperature, and then to 300 K in a few ps. VASP, in r²SCAN at one k-point, with collinear spin from a ferromagnetic start, then relaxed each glass's atoms and volume at 0 K. So fast a quench leaves more disorder than a real glass has, and the composition may really crystallise or unmix.", "cell": "Number 2 of 3. One cell's values scatter about the glass's.", "atoms_in_the_cell": {"B": 12, "Fe": 78, "Nb": 10}, "structure": {"method": "A learned potential's quench, relaxed in r²SCAN by VASP.", "cubic_cell_side_angstrom": 10.561, "positions_angstrom": {"B": [[5.21, 10.05, 1.55], [6.29, 5.66, 9.23], [5.25, 1.07, 5.62], [6.89, 0.16, 9.58], [3.68, 7.86, 9.08], [10.31, 1.59, 1.71], [2.92, 1.88, 0.52], [0.81, 5.62, 6.56], [9.85, 1.12, 6.96], [2.5, 4.53, 9.96], [2.86, 3.28, 6.69], [2.36, 9.64, 5.79]], "Fe": [[7.8, 8.12, 5.59], [2.2, 4.81, 5.42], [8.83, 5.36, 3.92], [3.72, 7.82, 0.75], [5.75, 7.58, 9.58], [9.7, 6.61, 5.76], [9.66, 6.8, 9.99], [6.97, 4.17, 8.06], [7.27, 2.24, 9.59], [9.83, 2.45, 8.91], [10.12, 7.6, 3.47], [9.85, 1.8, 4.94], [7.74, 3.06, 4.22], [3.67, 8.31, 5.43], [1.02, 1.01, 0.23], [3.21, 4.44, 3.16], [1.35, 3.29, 1.49], [1.56, 9.28, 3.82], [1.37, 7.49, 5.45], [5.8, 0.98, 7.88], [1.02, 7.84, 1.44], [8.39, 4.61, 9.89], [2.3, 5.62, 1.25], [6.07, 4.12, 0.13], [6.11, 2.89, 6.22], [2.63, 7.17, 3.14], [9.93, 3.28, 3.0], [4.32, 9.26, 7.76], [7.68, 5.14, 6.04], [0.77, 2.72, 6.94], [7.64, 6.91, 2.82], [3.4, 0.75, 9.4], [8.46, 0.5, 8.32], [4.17, 5.76, 9.63], [9.69, 9.79, 4.44], [8.53, 2.83, 6.85], [1.74, 2.66, 4.63], [5.41, 3.37, 2.53], [7.43, 6.49, 0.39], [6.23, 8.27, 1.41], [3.26, 2.1, 2.6], [8.93, 8.35, 1.37], [9.47, 3.03, 0.65], [7.88, 8.89, 9.86], [2.06, 4.71, 7.97], [4.01, 6.09, 4.78], [5.1, 9.75, 10.05], [6.81, 9.3, 7.76], [7.44, 9.3, 3.44], [1.9, 2.62, 9.31], [5.61, 9.59, 5.54], [4.21, 2.93, 4.85], [0.36, 4.49, 9.88], [2.94, 6.72, 7.23], [6.04, 4.86, 4.32], [7.37, 2.33, 1.54], [0.29, 7.06, 7.84], [0.95, 1.02, 3.22], [1.9, 8.94, 7.68], [0.85, 5.34, 3.46], [9.86, 5.61, 1.52], [5.93, 7.4, 4.33], [3.32, 0.38, 4.39], [8.67, 0.9, 2.94], [9.74, 4.83, 7.73], [4.45, 4.69, 6.73], [4.5, 8.85, 3.18], [3.78, 3.76, 0.75], [0.88, 0.3, 5.77], [0.77, 0.48, 8.39], [10.39, 9.09, 9.76], [2.26, 9.35, 10.01], [0.02, 9.96, 1.84], [7.58, 4.6, 2.03], [7.13, 10.51, 1.12], [9.14, 0.59, 0.11], [10.17, 4.15, 5.39], [5.09, 1.56, 0.56]], "Nb": [[7.67, 0.55, 5.68], [5.71, 0.95, 3.32], [1.7, 6.81, 9.73], [5.08, 5.99, 1.92], [2.96, 10.29, 1.7], [5.54, 6.96, 7.02], [8.06, 6.88, 8.13], [3.23, 1.04, 6.86], [4.47, 3.18, 8.71], [9.69, 9.22, 7.04]]}}, "density": {"method": "The volume that VASP's r²SCAN gave after the learned potential's quench.", "known_error": "Against 31 measured amorphous metals it was 3% high on average, and its root-mean-square error in a change was 9%.", "g_per_cm3": 7.63}}